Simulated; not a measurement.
{"formula": "MgNiGe3", "space_group": "Cmmm", "property": "relaxed structure and formation energy", "method": {"name": "r²SCAN", "program": "dft", "known_error": "On alloys and other crystals with few anions or none in our tests, it missed measured formation enthalpies by 0.05 eV per atom and volumes by 1.5% on average. Its competing phases and elements may have used any of our builds. Put on one zero, their energies agreed within 0.13 meV per atom in nine of ten, but about one magnetic run in fifty ended in another state."}, "notes": ["A learned potential took the relaxation's first steps, and DFT finished it. No distortion of lower symmetry was looked for, except any that an order of spins or orbitals brings, so the crystal may be unstable against one.", "The hull is built from a list of measured and predicted phases of these elements, in the same method. Most of those were relaxed by a learned potential and then loosely by DFT, which in a few left the potential's cell as it was.", "In our tests the cohesive energies of 22 transition metals missed by 0.4 eV per atom on average, and a compound carries its elements' errors in proportion.", "The states at the Fermi level are averaged over about 0.1 eV.", "A label such as Ge1 counts that element's sites, in the structure's order.", "The formation energy is relative to hcp Mg, ferromagnetic fcc Ni and diamond Ge.", "Our list of phases has no other structure of this formula, so none was compared."], "values": {"formation_energy_eV_per_atom": -0.091, "energy_above_hull_meV_per_atom": 126, "cohesive_energy_eV_per_atom": 3.69, "band_gap_eV": 0.0, "states_at_fermi_level_per_eV_per_atom": 0.26, "unenhanced_sommerfeld_coefficient_mJ_per_K2_per_mol_of_atoms": 0.61, "density_g_per_cm3": 5.8, "volume_Å3_per_atom": 17.24, "magnetic_order": "none", "dimensions_of_bonding": 3, "is_polar": false, "nearest_neighbours_Å": {"Ni–Ge": 2.27, "Mg–Ni": 3.02}, "neighbours": {"Mg": "4 Ni at 3.02 Å and 10 Ge (6 at 3.04, 2 at 3.07 and 2 at 3.31 Å)", "Ni": "5 Ge (1 at 2.27, 2 at 2.32 and 2 at 2.35 Å) and 4 Mg at 3.02 Å", "Ge1": "2 Ni at 2.35 Å, 5 Ge (1 at 2.48 and 4 at 2.81 Å) and 2 Mg at 3.04 Å", "Ge2": "2 Ni at 2.32 Å, 5 Ge (1 at 2.48 and 4 at 2.81 Å) and 2 Mg at 3.07 Å", "Ge3": "1 Ni at 2.27 Å, 2 Ge at 2.45 Å and 6 Mg (4 at 3.04 and 2 at 3.31 Å)"}, "shortest_distances_of_other_pairs_Å": {"Mg–Mg": 3.93, "Ni–Ni": 3.93}, "lowest_mixture_of_other_formulas": [{"formula": "MgNiGe", "space_group": "Pnma", "share_of_atoms": 0.6, "formation_energy_eV_per_atom": -0.363, "structure_is_from": "the Materials Project"}, {"formula": "Ge", "share_of_atoms": 0.4}], "energy_above_that_mixture_meV_per_atom": 126}, "structure": {"cell": {"a": 3.934, "b": 21.851, "c": 4.011}, "sites": [["Mg", "4i", 0, 0.1632, 0], ["Ni", "4j", 0, 0.3873, 0.5], ["Ge", "4i", 0, 0.4432, 0], ["Ge", "4j", 0, 0.0567, 0.5], ["Ge", "4j", 0, 0.2835, 0.5]], "relaxed_in": "r²SCAN", "before_relaxation": {"source": "a guess, made by putting other elements into a known structure and scaling its cell", "space_group": "Cmmm", "cell": {"a": 3.931, "b": 22.23, "c": 3.994}, "sites": [["Mg", "4i", 0, 0.1635, 0], ["Ni", "4j", 0, 0.3867, 0.5], ["Ge", "4i", 0, 0.4449, 0], ["Ge", "4j", 0, 0.0551, 0.5], ["Ge", "4j", 0, 0.282, 0.5]]}}, "notes_on_the_results": {"notes": ["No lower state came from starting with parallel or opposed spins."]}, "run_times": {"relaxation_and_ground_state": ["The learned potential PET-OMat, first guess at the structure, which DFT may not use (10 atoms): 11 s on 4 vCPUs (AMD EPYC).", "r²SCAN single point, 10 runs (10 atoms): from 12 s (60 k-points, spin-polarised) to 29 s (243 k-points, spin-polarised, light settings) on 4 vCPUs (AMD EPYC), summing to 2.9 min.", "r²SCAN single point, 4 runs (20 atoms, spin-polarised, light settings): from 11 s (135 k-points) to 29 s (100 k-points) on 16 vCPUs (AMD EPYC), summing to 72 s.", "r²SCAN relaxation, 2 runs (10 atoms): 11 s (240 k-points, 6 steps) and 16 s (560 k-points, 4 steps) on 16 vCPUs (AMD EPYC).", "r²SCAN single point with band energies (10 atoms, 280 k-points, bands at 239 k-points): 15 s on 16 vCPUs (AMD EPYC).", "Together these used 43 vCPU-minutes."]}}